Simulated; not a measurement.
{"formula": "CaPd2Si2", "space_group": "I4/mmm", "property": "Bader charges", "method": {"name": "r²SCAN, with Bader's analysis of the density", "program": "our DFT code", "known_error": "In our tests on over 100 crystals, our DFT code's and VASP's mean charges of an element differed by 0.01 e in the median, and by about 0.3 e at most, in perchlorates, where our DFT code's match a calculation with all the electrons."}, "notes": ["A Bader charge is not an oxidation state: in a salt it's usually smaller, and in an alloy it also counts how the atoms share the space.", "Our own script averages the atoms' charges, and gives any maximum of the density on a bond between two like atoms of a non-metal or metalloid to those atoms.", "Electrons between the atoms, as in an electride, count as an atom's unless the density has a maximum there."], "structure": {"cell": {"a": 4.189, "c": 9.892}, "sites": [["Ca", "2a", 0, 0, 0], ["Pd", "4d", 0, 0.5, 0.25], ["Si", "4e", 0, 0, 0.3792]], "relaxed_in": "r²SCAN", "starting_structure": "a calculated one from the Materials Project"}, "values": {"mean_charges_e": {"Ca": 1.42, "Pd": -0.8, "Si": 0.09}, "mean_basin_volumes_Å3": {"Ca": 13.1, "Pd": 20.1, "Si": 16.8}}, "ground_state": {"method": "r²SCAN", "program": "our DFT code", "energy_above_hull_meV_per_atom": 0, "magnetic_order": "none"}, "run_times": {"this_property": ["Our DFT code, r²SCAN single point with Bader charges (5 atoms, 1,125 k-points): 14 s on 4 vCPUs (Intel Xeon)."]}}